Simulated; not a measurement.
{"formula": "K2SrBe2Cl8", "space_group": "R-3m", "property": "electric field gradients and quadrupole couplings", "method": {"name": "r²SCAN", "program": "dft", "known_error": "In our tests on 74 crystals, 83 quadrupole couplings of various elements lay typically 10% from the measured ones, and within 25% four times in five, though small ones can be far off."}, "notes": ["The gradients are for atoms at rest. Vzz is the tensor's principal value of largest size. A coupling is the size of eQVzz/h, for the isotope's tabulated quadrupole moment Q (Stone, IAEA, INDC(NDS)-0833, 2021). A site's number counts its element's sites in the structure's order.", "The remaining notes are on the crystal's structure and ground state.", "The gap of a halide in r²SCAN is typically 25 to 35% too narrow, by our tests."], "values": {"sites": {"K": {"Vzz_1e21_V_per_m2": -1.16, "asymmetry": 0.0, "isotope": "39K", "quadrupole_coupling_size_MHz": 1.69, "highest_NQR_line_MHz": 0.847}, "Sr": {"Vzz_1e21_V_per_m2": -6.35, "asymmetry": 0.0, "isotope": "87Sr", "quadrupole_coupling_size_MHz": 46.9, "highest_NQR_line_MHz": 7.81}, "Be": {"Vzz_1e21_V_per_m2": -0.074, "asymmetry": 0.0, "isotope": "9Be", "quadrupole_coupling_size_MHz": 0.095, "highest_NQR_line_MHz": 0.048}, "Cl1": {"Vzz_1e21_V_per_m2": 8.16, "asymmetry": 0.0, "Vzz_axis": "along c (towards a neighbouring Be)", "isotope": "35Cl", "quadrupole_coupling_size_MHz": 16.1, "highest_NQR_line_MHz": 8.06}, "Cl2": {"Vzz_1e21_V_per_m2": 7.1, "asymmetry": 0.41, "Vzz_axis": "towards a neighbouring Be", "isotope": "35Cl", "quadrupole_coupling_size_MHz": 14.0, "highest_NQR_line_MHz": 7.2}}}, "structure": {"cell": {"a": 6.676, "c": 24.791}, "sites": [["K", "6c", 0, 0, 0.2015], ["Sr", "3a", 0, 0, 0], ["Be", "6c", 0, 0, 0.4015], ["Cl", "6c", 0, 0, 0.3212], ["Cl", "18h", 0.1649, 0.8351, 0.5709]], "relaxed_in": "r²SCAN", "starting_structure": "a calculated one from the Open Quantum Materials Database"}, "ground_state": {"method": "r²SCAN", "program": "dft", "energy_above_hull_meV_per_atom": 19, "magnetic_order": "none"}, "notes_on_the_results": {"notes": ["By Löwdin's projections, Cl1's p orbital along the axis of Vzz holds 1.73 electrons, and the two across it 1.89 each on average; Cl2's p orbital along the axis of Vzz holds 1.72 electrons, and the two across it 1.89 each on average. These counts move charge from anions to cations, so they compare only between sites with like neighbours, and to about 0.03 electron. In our tests an imbalance of under 0.2 electron followed the gradient poorly."]}, "run_times": {"this_property": ["r²SCAN single point with electric field gradients (13 atoms, 196 k-points): 17 s on 4 vCPUs (Intel Xeon).", "r²SCAN single point (13 atoms, 196 k-points): 25 s on 4 vCPUs (Intel Xeon).", "Together these used 2.8 vCPU-minutes."]}}